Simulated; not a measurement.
{"formula": "BeAl2O4", "space_group": "Pnma", "property": "the electronic and static permittivities, Born charges and optical vibrations at Γ", "method": {"name": "the dielectric response, starting from the crystal as relaxed in LDA", "program": "our DFT code", "run_in": "LDA", "as_run": ["Our DFT code calculated the response to a field and the vibrations at Γ by perturbation theory in LDA, for the relaxed crystal."], "by_quantity": ["birefringence: LDA, of the electrons alone, at long wavelengths; in size", "refractive index: LDA, of the electrons alone, at long wavelengths"], "in_general": "Perturbation theory gives the electronic permittivity and, except in most magnets, the Born charges. Where it can't take the ground state's functional, another stands in. Harmonic vibrations give the ions' part. Against measurements, r²SCAN's electronic permittivity was typically 5% off (HSE06's 2%), at worst 31% high or 66% low, and the top frequency 3%. Across 120 crystals, r²SCAN's static permittivity was typically 4% off below 20, and 21% above. Our DFT code gives the electrons' response and force constants. A repeat uses VASP. Our own scripts take slopes where runs give only forces or Berry phases, impose symmetry and sum rules, find the modes, and apply Gonze and Lee's formulas."}, "notes": ["Our DFT code calculated the response to a field and the vibrations at Γ by perturbation theory in LDA, for the relaxed crystal."], "structure": {"cell": {"a": 9.329, "b": 5.433, "c": 4.391}, "sites": [["Be", "4c", 0.0925, 0.25, 0.4324], ["Al", "4a", 0, 0, 0], ["Al", "4c", 0.2725, 0.25, 0.9946], ["O", "4c", 0.0904, 0.25, 0.7863], ["O", "4c", 0.4334, 0.25, 0.2403], ["O", "8d", 0.1636, 0.0158, 0.2565]], "relaxed_in": "LDA", "starting_structure": "a measured one from the Crystallography Open Database"}, "values": {"electronic_permittivity": 3.15, "static_permittivity": 8.8, "refractive_index": 1.776, "birefringence": 0.008, "lowest_optical_vibration_at_Γ_in_cm⁻¹": 164, "highest_vibration_at_Γ_without_the_longitudinal_shift_in_cm⁻¹": 986, "highest_vibration_at_Γ_with_the_longitudinal_shift_in_cm⁻¹": 1101}, "notes_on_the_results": {"notes": ["Electronic permittivity ε∞, with the ions held: 3.15 along a, 3.17 along b and 3.14 along c, with a mean of 3.15. Well below the gap and above the vibrations, the mean gives a refractive index of 1.776, and the birefringence is 0.008.", "Born charges in e, as means over directions: Be +1.74 (principal values +1.59, +1.68 and +1.94), Al1 +2.83 (principal values +2.66, +2.70 and +3.13), Al2 +3.04, O1 −1.90 (principal values −2.16, −1.77 and −1.77), O2 −1.90 (principal values −2.19, −1.78 and −1.74), O3 −1.90 (principal values −2.19, −1.79 and −1.71).", "Static permittivity, with the ions free and the cell held: 9.17 along a, 8.92 along b and 8.18 along c, with a mean of 8.76. Of the 5.60 that the ions add to the mean, 0.77 comes from the vibration at 504 cm⁻¹ (kinetic energy 63% Al and 28% O), 0.60 from that at 427 cm⁻¹ (53% Al, 32% O and 15% Be) and 0.55 from that at 550 cm⁻¹ (72% O and 28% Al). The lowest vibration that adds 0.1 or more is at 361 cm⁻¹ (82% Al and 17% O), and adds 0.33. The polar vibrations' mean frequency, weighted by what each adds and taken over inverse squares, is 492 cm⁻¹.", "Optical vibrations at Γ, without the longitudinal shift, run from 164 to 986 cm⁻¹, and number 81. The lowest one's kinetic energy is 49% Al and 44% O, and the highest one's 78% Be and 18% O. With the field that a long polar wave brings, the highest frequency in any direction is 1101 cm⁻¹, and that vibration's kinetic energy is 61% Be and 33% O."]}, "run_times": {"this_calculation": ["Our DFT code, LDA DFPT Γ-point phonons, permittivity and Born charges with their ground state (28 atoms, 48 k-points): 4.2 min on 16 vCPUs (Intel Xeon)."]}}